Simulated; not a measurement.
{"formula": "Tl5In3Se8", "space_group": "P-42m", "property": "relaxed structure and formation energy", "method": {"name": "r²SCAN+rVV10", "program": "our DFT code"}, "notes": ["A learned potential took the relaxation's first steps, and DFT finished it. No distortion of lower symmetry was looked for, except any that an order of spins or orbitals brings, so the crystal may be unstable against one.", "The values with spin–orbit coupling rest on a further run, with no atom moved. All the others leave it out. In our tests on six compounds, our DFT code and VASP differed by 0.01 eV per atom on average in the coupling's effect on the formation energy.", "The hull is built from a list of measured and predicted phases of these elements, in the same method. Most of those were relaxed by a learned potential and then loosely by DFT, which in a few left the potential's cell as it was.", "Without spin–orbit coupling, which lowers free atoms of Tl, Pb, Bi and Po, the cohesive energy is too high.", "A label such as Tl1 counts that element's sites, in the structure's order.", "The formation energy is relative to hcp Tl, fcc In and trigonal Se.", "Our list of phases has no other structure of this formula, so none was compared.", "The relaxed crystal is itself among the listed phases, one from the Materials Project.", "Without spin–orbit coupling, a narrow gap in r²SCAN+rVV10 of a compound of Sb, Te, Hg or Tl can be too wide as well as too narrow."], "caution": "Some of these results are doubtful; see the notes after them.", "values": {"formation_energy_eV_per_atom": -0.591, "energy_above_hull_meV_per_atom": 1, "cohesive_energy_eV_per_atom": 3.17, "band_gap_eV": 0.59, "gap_is_direct": false, "least_direct_gap_eV": 0.93, "density_g_per_cm3": 7.42, "volume_Å3_per_atom": 27.97, "magnetic_order": "none", "formation_energy_with_spin_orbit_eV_per_atom": -0.552, "band_gap_with_spin_orbit_eV": 0.55, "least_direct_gap_with_spin_orbit_eV": 0.7, "dimensions_of_bonding": 3, "is_polar": false, "nearest_neighbours_Å": {"In–Se": 2.62, "Tl–Se": 2.69}, "neighbours": {"Tl1": "4 Se at 2.69 Å [TlSe₄ tetrahedron, angles 97 to 116°]", "Tl2": "8 Se (4 at 3.44 and 4 at 3.46 Å) and 2 Tl at 3.45 Å", "Tl3": "8 Se (4 at 3.40 and 4 at 3.44 Å) and 2 Tl at 3.45 Å", "In1, In2 and In3": "4 Se at 2.62 Å [InSe₄ tetrahedron, angles 98 to 116°]", "Se1": "1 In at 2.62 Å and 5 Tl (1 at 2.69, 2 at 3.40 and 2 at 3.46 Å)", "Se2": "2 In at 2.62 Å (82° apart) and 4 Tl at 3.44 Å"}, "shortest_distances_of_other_pairs_Å": {"Tl–In": 3.45, "In–In": 3.45}, "lowest_mixture_of_other_formulas": [{"formula": "TlInSe2", "space_group": "I4/mcm", "share_of_atoms": 0.75, "formation_energy_eV_per_atom": -0.666, "structure_is_from": "the Materials Project"}, {"formula": "TlSe", "space_group": "I4/mcm", "share_of_atoms": 0.25, "formation_energy_eV_per_atom": -0.371, "structure_is_from": "the Materials Project"}], "energy_above_that_mixture_meV_per_atom": 1}, "structure": {"cell": {"a": 8.052, "c": 6.901}, "sites": [["Tl", "1a", 0, 0, 0], ["Tl", "2e", 0.5, 0, 0], ["Tl", "2f", 0.5, 0, 0.5], ["In", "1b", 0.5, 0.5, 0.5], ["In", "1c", 0, 0, 0.5], ["In", "1d", 0.5, 0.5, 0], ["Se", "4n", 0.177, 0.177, 0.2578], ["Se", "4n", 0.3266, 0.3266, 0.7503]], "relaxed_in": "r²SCAN+rVV10", "before_relaxation": {"source": "a calculated one from the Materials Project", "space_group": "P-42m", "cell": {"a": 8.287, "c": 7.011}, "sites": [["Tl", "1a", 0, 0, 0], ["Tl", "2e", 0.5, 0, 0], ["Tl", "2f", 0.5, 0, 0.5], ["In", "1b", 0.5, 0.5, 0.5], ["In", "1c", 0, 0, 0.5], ["In", "1d", 0.5, 0.5, 0], ["Se", "4n", 0.1738, 0.1738, 0.2584], ["Se", "4n", 0.3296, 0.3296, 0.7502]]}}, "notes_on_the_results": {"notes": ["With a gap as narrow as this crystal's, r²SCAN+rVV10 can put the wrong valley lowest, as it does in Ge.", "Through its 4 Se, Tl1 shares edges with 4 Tl and 2 In, and corners with 8 Tl (Tl–Se–Tl 121°). Through its 8 Se, Tl2 shares faces with 2 Tl, edges with 6 Tl and 2 In, and corners with 8 Tl and 8 In. Through its 8 Se, Tl3 shares faces with 2 Tl, edges with 4 Tl and 4 In, and corners with 12 Tl and 4 In. Through their 4 Se, In1 and In3 each share edges with 4 Tl and 2 In, and corners with 8 Tl. Through its 4 Se, In2 shares edges with 6 Tl, and corners with 8 Tl.", "No moments survive from a start with parallel spins.", "The band gap is indirect, from Γ to a point near k = (0.5, 0.5, 0.27). The least direct gap lies at Γ. Here k is in the reciprocal axes of the conventional cell."], "on_the_method": {"known_error": "On compounds with a large volume per atom in our tests, it missed measured formation enthalpies by 0.06 eV per atom and volumes by 1.7% on average. Its competing phases and elements may have used any of our builds. Put on one zero, their energies agreed within 0.13 meV per atom in nine of ten, but about one magnetic run in fifty ended in another state."}}, "run_times": {"relaxation_and_ground_state": ["Our DFT code, r²SCAN+rVV10 single point, 2 runs (16 atoms): 25 s (36 k-points) and 44 s (24 k-points, spin-polarised) on 4 vCPUs (Intel Xeon).", "Our DFT code, r²SCAN+rVV10 relaxation, 2 runs (16 atoms): 14 s (48 k-points, 6 steps) and 16 s (96 k-points, 2 steps) on 16 vCPUs (Intel Xeon).", "Our DFT code, r²SCAN+rVV10 single point with band energies (16 atoms, 48 k-points, bands at 55 k-points): 29 s on 16 vCPUs (Intel Xeon).", "Our DFT code, r²SCAN+rVV10 single point with band energies (16 atoms, 48 k-points, bands at 9 k-points): 39 s on 4 vCPUs (Intel Xeon).", "Our DFT code, r²SCAN+rVV10+SOC single point with band energies (16 atoms, 36 k-points, bands at 11 k-points): 41 s on 16 vCPUs (Intel Xeon).", "Together these used 34 vCPU-minutes."]}}